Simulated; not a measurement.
{"formula": "Sr2GeN2", "space_group": "Cmce", "property": "relaxed structure and formation energy", "method": {"name": "r²SCAN", "program": "dft", "known_error": "On compounds other than oxides and halides in our tests, it missed measured formation enthalpies by 0.06 eV per atom and volumes by 1.6% on average. Its competing phases and elements may have used one too. Put on one zero, their energies agreed within 0.13 meV per atom in nine of ten, but about one magnetic run in fifty ended in another state."}, "notes": ["A learned potential took the relaxation's first steps, and DFT finished it. No distortion of lower symmetry was looked for, except any that an order of spins or orbitals brings, so the crystal may be unstable against one.", "The hull is built from a list of measured and predicted phases of these elements, in the same method. Most of those were relaxed by a learned potential and then loosely by DFT, which in a few left the potential's cell as it was.", "A label such as Sr1 counts that element's sites, in the structure's order.", "The formation energy is relative to fcc Sr (ferromagnetic in r²SCAN, unlike the real metal; the moments lower that metal by about 8 meV per Sr atom), diamond Ge and N₂ molecules.", "A real form can lie above another if it is made at high pressure or temperature. DFT can also misrank two forms, as r²SCAN puts rutile above anatase, and hcp Co above bcc."], "caution": "Some of these results are doubtful; see the notes after them.", "structure": {"cell": {"a": 5.425, "b": 11.365, "c": 12.2}, "sites": [["Sr", "8f", 0, 0.0481, 0.1422], ["Sr", "8f", 0, 0.144, 0.5588], ["Ge", "8f", 0, 0.2398, 0.3203], ["N", "8f", 0, 0.0794, 0.3586], ["N", "8f", 0, 0.1604, 0.9401]], "relaxed_in": "r²SCAN", "before_relaxation": {"source": "a calculated one from the Materials Project", "space_group": "Cmce", "cell": {"a": 5.423, "b": 11.374, "c": 12.207}, "sites": [["Sr", "8f", 0, 0.0483, 0.1423], ["Sr", "8f", 0, 0.1441, 0.5585], ["Ge", "8f", 0, 0.2401, 0.3202], ["N", "8f", 0, 0.0792, 0.3585], ["N", "8f", 0, 0.16, 0.9403]]}}, "values": {"formation_energy_eV_per_atom": -0.812, "energy_above_hull_meV_per_atom": 7, "cohesive_energy_eV_per_atom": 4.22, "band_gap_eV": 0.0, "states_at_fermi_level_per_eV_per_atom": 0.05, "unenhanced_sommerfeld_coefficient_mJ_per_K2_per_mol_of_atoms": 0.11, "density_g_per_cm3": 4.87, "volume_Å3_per_atom": 18.8, "magnetic_order": "none", "dimensions_of_bonding": 3, "is_polar": false, "nearest_neighbours_Å": {"Ge–N": 1.85, "Sr–N": 2.55}, "neighbours": {"Sr1": "5 N at 2.57 to 2.78 Å [distorted SrN₅ square pyramid]", "Sr2": "5 N at 2.55 to 2.73 Å [SrN₅ square pyramid]", "Ge": "2 N at 1.85 and 1.88 Å (113° apart)", "N1": "1 Ge at 1.88 Å and 5 Sr at 2.55 to 2.74 Å", "N2": "1 Ge at 1.85 Å and 5 Sr at 2.57 to 2.78 Å"}, "shortest_distances_of_other_pairs_Å": {"Sr–Ge": 3.08, "Ge–Ge": 3.21, "Sr–Sr": 3.57}, "lowest_mixture_of_other_formulas": [{"formula": "Sr5Ge2N6", "space_group": "C2/c", "share_of_atoms": 0.65, "formation_energy_eV_per_atom": -0.806, "structure_is_from": "the Materials Project"}, {"formula": "Sr3Ge2N2", "space_group": "P2_1/m", "share_of_atoms": 0.35, "formation_energy_eV_per_atom": -0.81, "structure_is_from": "the Materials Project"}], "energy_above_that_mixture_meV_per_atom": -5}, "measured": ["Measured on Sr2GeN2 (P42/mbc): volume 18.74 Å³/atom (diffraction)."], "notes_on_the_results": {"notes": ["The states at the Fermi level are averaged over about 0.1 eV. Its bands overlap so little that this average may be what gives it most of them, so they and the Sommerfeld coefficient are only rough.", "Through its 5 N, each Sr shares edges with 7 Sr, and corners with 6 Sr (Sr–N–Sr 84 to 172°). That count leaves out Ge.", "The crystal lies 7 meV per atom above another structure of this formula, a measured one (COD 1005028) in space group P4_2/mbc. That structure has a formation energy of −0.819 eV per atom and 18.7 Å³ per atom, and is listed with 40 atoms in its primitive cell. On its own mesh of k-points, that structure's gap is 0.1 eV in r²SCAN (a full calculation, which looks between those k-points, may find it up to 1 eV narrower, or closed).", "The relaxed crystal is itself among the listed phases, one from the Materials Project, and the Materials Project or the COD lists a sample in its space group.", "No moments survive from a start with parallel spins.", "It has no gap, as the valence and conduction bands overlap, by at least 0.07 eV.", "Its bands, in r²SCAN, touch or overlap only slightly, and that functional can close a real gap."]}, "run_times": {"relaxation_and_ground_state": ["r²SCAN single point, 2 runs (20 atoms): 19 s (120 k-points, light settings) and 22 s (24 k-points, spin-polarised) on 4 vCPUs (AMD EPYC).", "r²SCAN single point, 2 runs (20 atoms): 12 s (120 k-points, spin-polarised, light settings) and 16 s (240 k-points) on 16 vCPUs (AMD EPYC).", "r²SCAN relaxation, 2 runs (20 atoms): 11 s (81 k-points, 5 steps) and 14 s (147 k-points, 3 steps) on 16 vCPUs (AMD EPYC).", "r²SCAN single point with band energies, 4 runs (20 atoms, 144 k-points): from 10 s (bands at 14 k-points) to 31 s (bands at 373 k-points) on 16 vCPUs (AMD EPYC), summing to 74 s.", "Together these used 37 vCPU-minutes."]}}